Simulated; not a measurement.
{"formula": "PbBrF", "space_group": "P4/nmm", "property": "the elastic constants, and the bulk, shear and Young's moduli", "method": {"name": "small strains, starting from the crystal as relaxed in r²SCAN+rVV10", "program": "our DFT code", "run_in": "r²SCAN+rVV10", "as_run": ["Our DFT code strained the relaxed crystal, in r²SCAN+rVV10."], "by_quantity": ["bulk modulus: r²SCAN+rVV10, Hill's mean"], "in_general": "The cell is strained slightly along each independent direction, its atoms are relaxed, and the elastic constants are read from the stresses, in the ground state's own method and magnetic order. The moduli are Hill's means for a dense polycrystal at 0 K. They say how a perfect crystal gives at first, and nothing of when it yields or breaks. Our DFT code, VASP or ABINIT gives the forces and stresses, and our own scripts fit the constants to them. Outside our DFT code they also relax the atoms, and they correct VASP's stress for its cutoff."}, "notes": ["Our DFT code strained the relaxed crystal, in r²SCAN+rVV10."], "structure": {"origin_choice": 2, "cell": {"a": 4.17, "c": 7.556}, "sites": [["Pb", "2c", 0.25, 0.25, 0.1918], ["Br", "2c", 0.25, 0.25, 0.6503], ["F", "2a", 0.75, 0.25, 0]], "relaxed_in": "r²SCAN+rVV10", "starting_structure": "a measured one from the Crystallography Open Database"}, "values": {"bulk_modulus_in_GPa": 49, "shear_modulus_in_GPa": 20, "Young's_modulus_in_GPa": 53}, "notes_on_the_results": {"notes": ["Elastic constants in GPa (atoms relaxed under strains of about 1%, x along a and y in the plane of a and b): C₁₁ = 83.8, C₁₂ = 44.3, C₁₃ = 40.0, C₃₃ = 48.7, C₄₄ = 23.1, C₆₆ = 32.7.", "A polycrystal, by Hill's mean: bulk modulus 49.0 GPa, shear modulus 20.2 GPa, Young's modulus 53.4 GPa, Poisson's ratio 0.32."]}, "run_times": {"this_calculation": ["Our DFT code, r²SCAN+rVV10 relaxation in a fixed cell for the elastic constants (6 atoms, 128 k-points, 5 steps): 5 s on 16 vCPUs (AMD EPYC).", "Our DFT code, r²SCAN+rVV10 relaxation in a fixed cell for the elastic constants, 4 runs (6 atoms, 128 k-points): from 7 s (1 step) to 28 s (5 steps) on 4 vCPUs, summing to 67 s.", "Together these used 5.8 vCPU-minutes."]}}